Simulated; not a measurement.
{"formula": "GaAl7", "space_group": "Fm-3m", "property": "optical response and colour of a metal", "method": {"name": "r²SCAN", "program": "dft", "known_error": "In our tests on 21 metals, its reflectance near 633 nm missed the measured one by 4 percentage points in the median, but by 19 to 28 in copper, TiN and AuAl₂, and in an earlier test by 38 in VN."}, "notes": ["The spectrum is that of independent particles, without local fields or spin–orbit coupling. The free electrons' damping isn't calculated, but taken as 0.1 eV. The transitions between bands are smeared by 0.1 eV, and their lifetimes, which would smooth peaks and dips, are left out.", "A reflectance is a flat surface's at normal incidence, and the colour is that of its mirror reflection in daylight. They and ε are means over polarisations. The film is free-standing and has that mean ε, and the sunlight is AM1.5G. The sphere is far smaller than the wavelength, and a value for a range is a mean over photon energy.", "The lowest plasmon is taken as the first energy at which ε₁ rises through zero with an ε₂ under 2, or under 5 if that zero is sharp. The strongest peak of energy loss can lie far higher. Over 8 eV ε₁ often grazes zero, so the plasmon can be many eV wide, and another zero could have counted. Its energy hasn't been tested against measurement."], "values": {"unscreened_plasma_energy_of_free_electrons_eV": 11.24, "lowest_plasmon_eV": 15.56, "interband_onset_eV": null, "reflectance_percent": {"450 nm": 91, "550 nm": 90, "633 nm": 89, "650 nm": 88}, "permittivity_at_633_nm": {"ε1": -62, "ε2": 35}, "interband_ε2": {"0.5 eV": 149, "0.75 eV": 99, "1 eV": 36, "1.25 eV": 21, "1.5 eV": 25, "2 eV": 30, "3 eV": 7.0, "5 eV": 1.3}, "plasmonic_quality_−ε1/ε2_at_633_nm": 1.8, "colour_CIELAB": {"L*": 96, "a*": 0, "b*": -1, "C*": 1}, "sunlight_absorbed_by_an_opaque_piece_percent": 9, "daylight_through_a_10_nm_film_percent": 7, "absorption_of_a_small_sphere_in_water_um2_per_um3": {"400 to 700 nm": 2.5, "700 to 1350 nm": 1.0}, "mean_interband_ε2_from_800_to_2500_nm": 59}, "structure": {"cell": {"a": 7.998}, "sites": [["Ga", "4a", 0, 0, 0], ["Al", "4b", 0.5, 0.5, 0.5], ["Al", "24d", 0, 0.25, 0.25]], "relaxed_in": "r²SCAN", "starting_structure": "a calculated one from the Alexandria database"}, "ground_state": {"method": "r²SCAN", "program": "dft", "energy_above_hull_meV_per_atom": 29, "magnetic_order": "none"}, "notes_on_the_results": {"notes": ["With the transitions between bands, the lowest plasmon lies at 15.56 eV, where the mean ε₁ rises through zero and ε₂, with the free electrons' part, is 0.05.", "Up to 8 eV, the mean ε₂ of the transitions between bands has a local peak of 60 at 1.8 eV. It is already over 1 at 0.3 eV, the lowest energy that is looked at, so no onset is given. A clear window, in which it stays under 1 just above the plasmon, is looked for only where the plasmon lies under 5 eV.", "Between 0.5 and 5 eV, a small sphere of it in water absorbs with its most prominent peak at 1.64 eV, where its cross-section for each volume is 2.6 μm² per μm³ and ε is −34 + 46i. By 5 eV that cross-section has risen further, to 20. The sphere's plasmon needs ε₁ near −3.5 and a small ε₂."]}, "run_times": {"this_property": ["r²SCAN single point with independent-particle optics (8 atoms, 8×8×8 k-mesh, 59 bands, k·p interpolation between the k-points): 51 s on 4 vCPUs (AMD EPYC)."]}}